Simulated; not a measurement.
{"formula": "CaCu3Ga2Nb2O12", "space_group": "Pn-3", "property": "band gap", "method": {"name": "HSE06, without phonons or spin–orbit coupling", "program": "dft", "known_error": "In our tests on nine magnetic oxides of copper, HSE06's gap was always wider than the measured one, by 1.4 eV on average."}, "notes": ["Excitations within a partly filled d shell can absorb light far below this gap.", "The remaining notes are on the crystal's structure and ground state.", "r²SCAN can choose the wrong magnetic order, or give one to a crystal that really has none."], "caution": "The crystal's structure or ground state is in some doubt; see the notes after the results.", "values": {"band_gap_eV": 3.62, "gap_type": "direct", "valence_top_at": "M", "conduction_bottom_at": "M", "least_direct_gap_eV": 3.62, "sizes_of_the_largest_moments_within_atomic_spheres_μB": {"Cu": 0.74}}, "structure": {"origin_choice": 2, "cell": {"a": 7.458}, "sites": [["Ca", "2a", 0.25, 0.25, 0.25], ["Cu", "6d", 0.25, 0.75, 0.75], ["Ga", "4b", 0, 0, 0], ["Nb", "4c", 0.5, 0.5, 0.5], ["O", "24h", 0.0541, 0.5735, 0.7494]], "relaxed_in": "r²SCAN", "starting_structure": "a calculated one from the Materials Project"}, "ground_state": {"method": "r²SCAN", "program": "dft", "energy_above_hull_meV_per_atom": 50, "band_gap_eV": 1.53, "magnetic_order": "antiferromagnetic"}, "notes_on_the_results": {"notes": ["The remaining notes are on the crystal's structure and ground state.", "Learned potentials relaxed some other structures of this formula and put them higher, and DFT didn't calculate them, so one may still be lower."]}, "run_times": {"this_property": ["HSE06 single point with band energies (40 atoms, 3×3×3 k-mesh, bands at 3 k-points, spin-polarised): 1.9 min on 32 vCPUs (Intel Xeon)."]}}